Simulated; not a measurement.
{"title": "Infrared bands before and after a step. Later ligand exchange, on hydroxylated monoclinic HfO₂(001), with 7.6 bridging OH per nm²: first HfCl₄ binds at O–H and loses Cl as HCl; then the grafted group loses Cl as HCl to another O–H; and in this step the grafted group loses Cl as HCl to another O–H", "sort": "later ligand exchange", "process": "Steps of this sort occur in a precursor's half-cycle of atomic layer deposition. These molecules and this surface are one of many combinations that were calculated for comparison, and need not be a working process.", "equation": "O–H* + (O)₂HfCl₂* → (O)₃HfCl* + HCl", "notation": "A star marks what is bound to the surface. The atoms before a grafted atom count the surface's hydrogens that its ligands have taken, and it may be bonded to more.", "surface": "hydroxylated monoclinic HfO₂(001), with 7.6 bridging OH per nm², carrying the product of O–H* + HfCl₄ → O–HfCl₃* + HCl, and then of O–H* + O–HfCl₃* → (O)₂HfCl₂* + HCl. Its Hf atom is bonded to three O of the face's own. Beyond those equations, a proton has moved between the face's own groups, making an OH bonded to two Hf", "molecules": ["HfCl₄, hafnium tetrachloride", "HCl, hydrogen chloride"], "series": [{"series": "on several surfaces: first HfCl₄ binds at X–H and loses Cl as HCl; then the grafted group loses Cl as HCl to another X–H; and in this step the grafted group loses Cl as HCl to another X–H", "what_changes": "the surface", "here": "hydroxylated monoclinic HfO₂(001), with 7.6 bridging OH per nm²"}, {"series": "on hydroxylated monoclinic HfO₂(001), with 7.6 bridging OH per nm²: first MCl₄ binds at O–H and loses Cl as HCl; then the grafted group loses Cl as HCl to another O–H; and in this step the grafted group loses Cl as HCl to another O–H", "what_changes": "the central atom M", "here": "Hf"}, {"series": "on hydroxylated monoclinic HfO₂(001), with 7.6 bridging OH per nm²: first HfL₄ binds at O–H and loses L as HL; then the grafted group loses L as HL to another O–H; and in this step the grafted group loses L as HL to another O–H", "what_changes": "the ligand L", "here": "Cl"}, {"series": "on hydroxylated monoclinic HfO₂(001), with 7.6 bridging OH per nm²: HfCl₄ loses one Cl after another, the first as it arrives from the gas", "what_changes": "the number of ligands already lost", "here": 2}], "method": {"structures": "The slab was cut from the bulk crystal, with 4 trilayers, of which the lowest is held. Water was split on it, at places that were sought with the learned potential PET-MAD and ranked in r²SCAN+rVV10. Its back has the same ending, which is held too. The cell has r²SCAN+rVV10's own lattice constants. A learned potential (or in a few steps a rule) proposed the step's product, and r²SCAN+rVV10 in our DFT code relaxed it and the surface before the step. Lower forms may exist. The periodic cell is 10.18 by 10.37 Å at 90°, with about 10 Å of vacuum along z. For this record each method relaxed all but the 36 held atoms again, in that same cell, by our quasi-Newton optimiser on VASP's forces, to 0.015 eV/Å unless a doubt says otherwise.", "dft": "Plane-wave PAW DFT in VASP 6.6.1, with a cutoff of 520 eV, the Γ point alone, Gaussian smearing of 0.01 eV, a dipole correction, and no spin unless a note says so. A value is r²SCAN+rVV10's unless it names another method.", "vibrations": "Each method's force constants are from central differences of its forces, at ±0.03 Å, or ±0.015 Å for an H on C, N, O, F or another H. Only the atoms whose positions are listed move: the added and the reacting groups, some other groups whose bond to H the step stretches, shortens or turns, and some of the atoms that hold them. The others are held in place, and atoms that a translation of the slab relates share their constants.", "bands": "A band gathers nearby modes with one assignment, and gives their summed intensity and their mean wavenumber, weighted by the intensities of r²SCAN+rVV10's modes. Another method's modes, and those with every moving H replaced by D, are matched by overlap, and left out where that is poor. Modes under 300 cm⁻¹ aren't given, nor the slab's own, nor most that are dark because like groups move out of phase. A band's coupling is the kinetic energy that the held neighbours would have as free masses, as a share of its own. It's stated from 4%, where the band is less sure, and the band is left out from 8%, or from 30% for a ligand's own motion. Some that are given still lie among the slab's own phonons, and would mix with them.", "assignments": "Our code makes the assignments, by each bond's share of the potential energy and the bends' kinetic energies. Shares are rough for bends, and for bonds in a ring or a bridge, so a name with a share under half is unsure too. “On” lists a group's bonded neighbours, and a dash says nothing of a bond's order. Symmetric and antisymmetric compare a bridge's bonds to like atoms, and otherwise the like bonds of the atom that is named first. A skeletal bend changes the directions of the named atom's bonds to heavy atoms. Its share is scaled down above 1100 cm⁻¹, where such motion is mostly recoil. A group is called hydrogen-bonded if its H points towards a C, N, O or F within 2.2 Å, and weakly so within 2.6 Å. Those limits are 2.3 and 2.9 Å for a heavier chalcogen or halogen, and 1.8 and 2.05 Å for a hydride. A force constant is the Cartesian one between the bond's two atoms, along the bond, and not a valence one.", "intensities": "An intensity is the usual double-harmonic one, per mole of cells, for only the named directions of the field. The normal one is from the slope of the whole cell's dipole, so it includes the slab's screening, and is that for a field in the vacuum. That slope is found from the forces in fields of ±0.1 V/Å in PBEsol, and otherwise from the displacements. The in-plane one sums both directions, from PBEsol's Born charges by perturbation theory, with no dipole correction. These are rough on so few k-points, and what their sum misses zero by is taken off the slab's own heavy atoms.", "anharmonicity": "“With anharmonicity” is an estimate for stretches of H, which takes each bond as a Morse oscillator whose exponent is from DFT's forces at ±0.06 Å, with one exponent for all of a carbon's H. It's rough for hydrogen-bonded groups."}, "known_errors": ["Against 27 measured bands of groups on oxides and nitrides, mostly as powders or films, r²SCAN+rVV10's wavenumbers (with anharmonicity for stretches of H, and otherwise harmonic) are a median 1.5% off, or 27 cm⁻¹, with 11 too high. 25 are within 6%, and the worst is 9% off. Of 24 differences of 20 cm⁻¹ or more between like bands, 19 have the right sign, and their median error is 60%. 2 more measured bands couldn't be matched with a calculated one. 1 hadn't finished, and couldn't turn the verdict. That missed our marks, which were a median of 2.5%, nine in ten within 6%, four signs in five, and differences to 50%.", "Intensities weren't checked on surfaces. In 21 measured bands of 8 small gases, r²SCAN+rVV10's are a median 18% off, and lie between 0.7 and 1.6 times the measured ones, which are themselves unsure by 10 to 20%.", "The former's intensities of over 10 km/mol changed by a median of under 1% (at most 87%).", "The former's intensities of over 10 km/mol changed by a median 3% (at most 25%).", "Wavenumbers are unscaled, and are for this one structure at rest, with its periodic images moving in phase. Overtones, Fermi resonances, line widths, temperature, other conformers and sites, and coupling to groups that are held are all left out."], "before_the_step": {"moving_atoms": "Hf₅H₅O₈Cl₂", "modes_given": "18 of 60", "bands": [{"assignment": "O–H stretch of OH on two Hf", "at": "O113", "modes": 1, "harmonic_per_cm": {"r²SCAN+rVV10": 3813, "rev-vdW-DF2": 3687, "PBEsol": 3705}, "with_anharmonicity_per_cm": 3627, "harmonic_with_D_per_cm": 2775, "bond_Å": {"r²SCAN+rVV10": 0.961, "rev-vdW-DF2": 0.971, "PBEsol": 0.972}, "force_constant_eV_per_Å2": 49.5}, {"assignment": "O–H stretch of weakly hydrogen-bonded OH on two Hf", "at": "O114", "modes": 1, "harmonic_per_cm": {"r²SCAN+rVV10": 3789, "rev-vdW-DF2": 3652, "PBEsol": 3610}, "with_anharmonicity_per_cm": 3596, "harmonic_with_D_per_cm": 2759, "bond_Å": {"r²SCAN+rVV10": 0.962, "rev-vdW-DF2": 0.973, "PBEsol": 0.976}, "force_constant_eV_per_Å2": 49.1, "hydrogen_bond": "2.51 Å from H to Cl"}, {"assignment": "O–H stretch of hydrogen-bonded OH on two Hf", "at": "O101", "modes": 1, "harmonic_per_cm": {"r²SCAN+rVV10": 3356, "rev-vdW-DF2": 3167, "PBEsol": 3029}, "with_anharmonicity_per_cm": 3108, "harmonic_with_D_per_cm": 2444, "bond_Å": {"r²SCAN+rVV10": 0.985, "rev-vdW-DF2": 0.999, "PBEsol": 1.009}, "force_constant_eV_per_Å2": 38.8, "hydrogen_bond": "1.88 Å from H to O"}, {"assignment": "O–H stretch of hydrogen-bonded OH on two Hf", "at": "O104", "modes": 1, "harmonic_per_cm": {"r²SCAN+rVV10": 3321, "rev-vdW-DF2": 3139, "PBEsol": 3018}, "with_anharmonicity_per_cm": 3065, "harmonic_with_D_per_cm": 2419, "bond_Å": {"r²SCAN+rVV10": 0.986, "rev-vdW-DF2": 1.001, "PBEsol": 1.009}, "force_constant_eV_per_Å2": 38.2, "hydrogen_bond": "1.88 Å from H to O"}, {"assignment": "O–H stretch of hydrogen-bonded OH on two Hf", "at": "O107", "modes": 1, "harmonic_per_cm": {"r²SCAN+rVV10": 3028, "rev-vdW-DF2": 2865, "PBEsol": 2588}, "with_anharmonicity_per_cm": 2702, "harmonic_with_D_per_cm": 2208, "normal_intensity_km_per_mol": {"r²SCAN+rVV10": 1.3, "rev-vdW-DF2": 1.2, "PBEsol": 2.2}, "bond_Å": {"r²SCAN+rVV10": 1.001, "rev-vdW-DF2": 1.015, "PBEsol": 1.034}, "force_constant_eV_per_Å2": 31.9, "hydrogen_bond": "1.66 Å from H to O"}, {"assignment": "bend of OH on two Hf", "at": "O101 O104 O107", "modes": 3, "harmonic_per_cm": {"r²SCAN+rVV10": 1148, "rev-vdW-DF2": 1137, "PBEsol": 1169}, "range_per_cm": [1137, 1168], "harmonic_with_D_per_cm": 830, "normal_intensity_km_per_mol": {"r²SCAN+rVV10": 0.5, "rev-vdW-DF2": 0.4, "PBEsol": 0.4}}, {"assignment": "bend of OH on two Hf", "at": "O107 O114", "modes": 2, "harmonic_per_cm": {"r²SCAN+rVV10": 780, "rev-vdW-DF2": 776, "PBEsol": 814}, "range_per_cm": [773, 789], "by_field_per_cm": {"normal": 789, "in_plane": 777}, "harmonic_with_D_per_cm": 595}, {"assignment": "antisymmetric Hf–O stretch of O on three Hf", "at": "O108 O112", "share_percent": 61, "modes": 1, "harmonic_per_cm": {"r²SCAN+rVV10": 749, "rev-vdW-DF2": 737, "PBEsol": 730}, "harmonic_with_D_per_cm": 746, "bond_Å": {"r²SCAN+rVV10": 1.992, "rev-vdW-DF2": 2.002, "PBEsol": 1.994}, "force_constant_eV_per_Å2": 14.3}, {"assignment": "bend of OH on two Hf", "at": "O104 O113", "share_percent": 74, "modes": 2, "harmonic_per_cm": {"r²SCAN+rVV10": 715, "rev-vdW-DF2": 708}, "range_per_cm": [710, 733]}, {"assignment": "bend of OH on two Hf", "at": "O101", "share_percent": 54, "mixed_with": "antisymmetric Hf–O stretch of O on three Hf (23%)", "coupling_percent": 5, "modes": 1, "harmonic_per_cm": {"r²SCAN+rVV10": 656, "rev-vdW-DF2": 666, "PBEsol": 724}}, {"assignment": "antisymmetric Hf–O stretch of O on three Hf", "at": "O103 O108", "share_percent": 58, "modes": 1, "harmonic_per_cm": {"r²SCAN+rVV10": 644, "rev-vdW-DF2": 629, "PBEsol": 630}, "harmonic_with_D_per_cm": 648, "normal_intensity_km_per_mol": {"r²SCAN+rVV10": 0.4, "rev-vdW-DF2": 0.5, "PBEsol": 1.3}, "bond_Å": {"r²SCAN+rVV10": 2.036, "rev-vdW-DF2": 2.045, "PBEsol": 2.037}, "force_constant_eV_per_Å2": 11.3}, {"assignment": "antisymmetric Hf–O stretch of O on three Hf", "at": "O112", "share_percent": 79, "coupling_percent": 6, "modes": 1, "harmonic_per_cm": {"r²SCAN+rVV10": 599, "rev-vdW-DF2": 583, "PBEsol": 586}, "harmonic_with_D_per_cm": 610, "normal_intensity_km_per_mol": {"r²SCAN+rVV10": 1.2, "rev-vdW-DF2": 0.3, "PBEsol": 0.4}, "bond_Å": {"r²SCAN+rVV10": 1.997, "rev-vdW-DF2": 2.006, "PBEsol": 1.999}, "force_constant_eV_per_Å2": 13.6}, {"assignment": "Hf–O stretch of OH on two Hf", "at": "O113", "share_percent": 25, "mixed_with": "antisymmetric Hf–O stretch of O on three Hf (22%); bend of OH on two Hf (16%)", "coupling_percent": 8, "modes": 1, "harmonic_per_cm": {"r²SCAN+rVV10": 426, "rev-vdW-DF2": 415, "PBEsol": 413}, "in_plane_intensity_km_per_mol": {"PBEsol": 0.8}, "bond_Å": {"r²SCAN+rVV10": 2.116, "rev-vdW-DF2": 2.125, "PBEsol": 2.121}, "force_constant_eV_per_Å2": 6.5}, {"assignment": "Hf–Cl stretch of Cl on Hf", "at": "Cl121", "share_percent": 57, "mixed_with": "Hf–O stretch of OH on two Hf (35%)", "coupling_percent": 6, "modes": 1, "harmonic_per_cm": {"r²SCAN+rVV10": 369, "rev-vdW-DF2": 361, "PBEsol": 366}, "harmonic_with_D_per_cm": 372, "bond_Å": {"r²SCAN+rVV10": 2.359, "rev-vdW-DF2": 2.367, "PBEsol": 2.353}, "force_constant_eV_per_Å2": 13.2}], "strongest_left_out_for_their_coupling": ["antisymmetric Hf–O stretch of OH on two Hf", "antisymmetric Hf–O stretch of O on three Hf", "symmetric Hf–O stretch of OH on two Hf", "symmetric Hf–O stretch of O on three Hf", "Hf–O stretch of OH on two Hf", "Hf–O stretch of O on three Hf"]}, "after_the_step": {"moving_atoms": "Hf₅H₄O₈Cl", "modes_given": "16 of 54", "bands": [{"assignment": "O–H stretch of weakly hydrogen-bonded OH on two Hf", "at": "O114", "modes": 1, "harmonic_per_cm": {"r²SCAN+rVV10": 3722, "rev-vdW-DF2": 3593, "PBEsol": 3607}, "with_anharmonicity_per_cm": 3528, "harmonic_with_D_per_cm": 2710, "bond_Å": {"r²SCAN+rVV10": 0.967, "rev-vdW-DF2": 0.977, "PBEsol": 0.978}, "force_constant_eV_per_Å2": 47.5, "hydrogen_bond": "2.53 Å from H to O"}, {"assignment": "O–H stretch of weakly hydrogen-bonded OH on two Hf", "at": "O104", "modes": 1, "harmonic_per_cm": {"r²SCAN+rVV10": 3650, "rev-vdW-DF2": 3526, "PBEsol": 3463}, "with_anharmonicity_per_cm": 3452, "harmonic_with_D_per_cm": 2656, "bond_Å": {"r²SCAN+rVV10": 0.971, "rev-vdW-DF2": 0.981, "PBEsol": 0.986}, "force_constant_eV_per_Å2": 45.4, "hydrogen_bond": "2.36 Å from H to O"}, {"assignment": "O–H stretch of hydrogen-bonded OH on two Hf", "at": "O101", "modes": 1, "harmonic_per_cm": {"r²SCAN+rVV10": 3487, "rev-vdW-DF2": 3323, "PBEsol": 3156}, "with_anharmonicity_per_cm": 3267, "harmonic_with_D_per_cm": 2538, "bond_Å": {"r²SCAN+rVV10": 0.979, "rev-vdW-DF2": 0.992, "PBEsol": 1.002}, "force_constant_eV_per_Å2": 41.6, "hydrogen_bond": "2.02 Å from H to O"}, {"assignment": "O–H stretch of hydrogen-bonded OH on two Hf", "at": "O107", "modes": 1, "harmonic_per_cm": {"r²SCAN+rVV10": 2902, "rev-vdW-DF2": 2760, "PBEsol": 2546}, "with_anharmonicity_per_cm": 2539, "harmonic_with_D_per_cm": 2118, "bond_Å": {"r²SCAN+rVV10": 1.006, "rev-vdW-DF2": 1.02, "PBEsol": 1.036}, "force_constant_eV_per_Å2": 29.7, "hydrogen_bond": "1.60 Å from H to O"}, {"assignment": "bend of OH on two Hf", "at": "O107", "modes": 1, "harmonic_per_cm": {"r²SCAN+rVV10": 1157, "rev-vdW-DF2": 1140, "PBEsol": 1177}, "harmonic_with_D_per_cm": 832, "normal_intensity_km_per_mol": {"r²SCAN+rVV10": 0.0, "rev-vdW-DF2": 0.0, "PBEsol": 0.0}}, {"assignment": "bend of OH on two Hf", "at": "O101", "modes": 1, "harmonic_per_cm": {"r²SCAN+rVV10": 1106, "rev-vdW-DF2": 1092, "PBEsol": 1142}, "harmonic_with_D_per_cm": 802, "normal_intensity_km_per_mol": {"r²SCAN+rVV10": 0.4, "rev-vdW-DF2": 0.3, "PBEsol": 0.2}}, {"assignment": "bend of OH on two Hf", "at": "O104", "modes": 1, "harmonic_per_cm": {"r²SCAN+rVV10": 972, "rev-vdW-DF2": 943, "PBEsol": 983}, "harmonic_with_D_per_cm": 715, "normal_intensity_km_per_mol": {"r²SCAN+rVV10": 1.8, "rev-vdW-DF2": 1.8, "PBEsol": 1.6}}, {"assignment": "bend of OH on two Hf", "at": "O107 O114", "modes": 2, "harmonic_per_cm": {"r²SCAN+rVV10": 829, "rev-vdW-DF2": 818, "PBEsol": 827}, "range_per_cm": [821, 848], "by_field_per_cm": {"normal": 846, "in_plane": 827}, "harmonic_with_D_per_cm": 615}, {"assignment": "antisymmetric Hf–O stretch of O on three Hf", "at": "O108 O112", "share_percent": 54, "mixed_with": "antisymmetric Hf–O stretch of O on two Hf (37%)", "modes": 1, "harmonic_per_cm": {"r²SCAN+rVV10": 732, "rev-vdW-DF2": 711, "PBEsol": 715}, "harmonic_with_D_per_cm": 733, "bond_Å": {"r²SCAN+rVV10": 2.059, "rev-vdW-DF2": 2.069, "PBEsol": 2.062}, "force_constant_eV_per_Å2": 9.4}, {"assignment": "antisymmetric Hf–O stretch of O on three Hf", "at": "O103 O112", "share_percent": 40, "mixed_with": "skeletal bend at Hf on Cl and four O (30%); Hf–O stretch of O on two Hf (20%)", "coupling_percent": 4, "modes": 1, "harmonic_per_cm": {"r²SCAN+rVV10": 677, "rev-vdW-DF2": 658, "PBEsol": 658}, "harmonic_with_D_per_cm": 677, "normal_intensity_km_per_mol": {"r²SCAN+rVV10": 1.0, "rev-vdW-DF2": 0.6, "PBEsol": 10}, "bond_Å": {"r²SCAN+rVV10": 2.09, "rev-vdW-DF2": 2.097, "PBEsol": 2.09}, "force_constant_eV_per_Å2": 6.5}, {"assignment": "antisymmetric Hf–O stretch of O on three Hf", "at": "O108 O112", "share_percent": 68, "mixed_with": "Hf–O stretch of O on two Hf (28%)", "modes": 1, "harmonic_per_cm": {"r²SCAN+rVV10": 636, "rev-vdW-DF2": 619, "PBEsol": 619}, "harmonic_with_D_per_cm": 638, "normal_intensity_km_per_mol": {"r²SCAN+rVV10": 0.0, "rev-vdW-DF2": 0.0, "PBEsol": 1.1}, "bond_Å": {"r²SCAN+rVV10": 2.062, "rev-vdW-DF2": 2.07, "PBEsol": 2.063}, "force_constant_eV_per_Å2": 9.1}, {"assignment": "bend of OH on two Hf", "at": "O101", "share_percent": 34, "mixed_with": "symmetric Hf–O stretch of O on two Hf (21%)", "coupling_percent": 7, "modes": 1, "harmonic_per_cm": {"r²SCAN+rVV10": 592, "rev-vdW-DF2": 588, "PBEsol": 668}}, {"assignment": "Hf–O stretch of O on two Hf", "at": "O113", "share_percent": 44, "mixed_with": "antisymmetric Hf–O stretch of O on three Hf (20%); skeletal bend at Hf on Cl and four O (16%)", "coupling_percent": 5, "modes": 1, "harmonic_per_cm": {"r²SCAN+rVV10": 553, "rev-vdW-DF2": 541, "PBEsol": 555}, "bond_Å": {"r²SCAN+rVV10": 1.991, "rev-vdW-DF2": 2.003, "PBEsol": 1.991}, "force_constant_eV_per_Å2": 12.8}, {"assignment": "antisymmetric Hf–O stretch of OH on two Hf", "at": "O104 O114", "share_percent": 42, "mixed_with": "bend of OH on two Hf (35%)", "coupling_percent": 7, "modes": 1, "harmonic_per_cm": {"r²SCAN+rVV10": 537, "rev-vdW-DF2": 525, "PBEsol": 539}, "bond_Å": {"r²SCAN+rVV10": 2.17, "rev-vdW-DF2": 2.176, "PBEsol": 2.17}, "force_constant_eV_per_Å2": 4.4}, {"assignment": "Hf–Cl stretch of Cl on Hf", "at": "Cl121", "share_percent": 77, "modes": 1, "harmonic_per_cm": {"r²SCAN+rVV10": 373, "rev-vdW-DF2": 364, "PBEsol": 368}, "harmonic_with_D_per_cm": 370, "bond_Å": {"r²SCAN+rVV10": 2.359, "rev-vdW-DF2": 2.366, "PBEsol": 2.353}, "force_constant_eV_per_Å2": 13.7}], "strongest_left_out_for_their_coupling": ["antisymmetric Hf–O stretch of OH on two Hf", "symmetric Hf–O stretch of OH on two Hf", "antisymmetric Hf–O stretch of O on three Hf", "symmetric Hf–O stretch of O on three Hf", "Hf–O stretch of O on three Hf", "Hf–O stretch of OH on two Hf"]}, "difference_spectrum": {"about": "r²SCAN+rVV10's harmonic spectrum of the moving groups alone, after the step less before, for a field along the normal, with Gaussian lines 20 cm⁻¹ wide at half height. These are its largest peaks above 1040 cm⁻¹ that come from the bands given, each as the km/mol of one line of the same height. A band that only shifts makes a loss beside a gain, though one of the two can be too low or too weak to be listed. Gases aren't included. Nor are any groups that were held, whose intensities can change by as much or more, as an adsorbate screens or turns them.", "peaks": [{"per_cm": 3789, "mostly": "O–H stretch of weakly hydrogen-bonded OH on two Hf"}, {"per_cm": 3722, "mostly": "O–H stretch of weakly hydrogen-bonded OH on two Hf"}, {"per_cm": 3650, "mostly": "O–H stretch of weakly hydrogen-bonded OH on two Hf"}, {"per_cm": 3487, "mostly": "O–H stretch of hydrogen-bonded OH on two Hf"}, {"per_cm": 3356, "mostly": "O–H stretch of hydrogen-bonded OH on two Hf"}, {"per_cm": 3321, "mostly": "O–H stretch of hydrogen-bonded OH on two Hf"}, {"per_cm": 3028, "loss": 1.3, "mostly": "O–H stretch of hydrogen-bonded OH on two Hf"}, {"per_cm": 2902, "mostly": "O–H stretch of hydrogen-bonded OH on two Hf"}], "held_groups": "By PBEsol's forces in fields of ±0.1 V/Å, and with each bond as a local mode, the held bonds' stretches' summed normal intensity goes from 8 to 9 km/mol for 1 O–H."}, "run_times": ["r²SCAN+rVV10 relaxation in VASP, after a rough warm-up in PBEsol, 2 runs (119 to 121 atoms): 1,632 to 1,645 s each on 32 vCPUs (AMD EPYC).", "r²SCAN+rVV10 force constants and dipole derivatives by finite differences in VASP, after a rough warm-up in PBEsol, 18 runs (119 to 121 atoms): 1,777 to 10,353 s each on 32 vCPUs (AMD EPYC, Intel Xeon).", "rev-vdW-DF2 relaxation in VASP, after a rough warm-up in PBEsol, 2 runs (119 to 121 atoms): 1,760 to 2,449 s each on 16 vCPUs (AMD EPYC).", "rev-vdW-DF2 force constants and dipole derivatives by finite differences in VASP, after a rough warm-up in PBEsol, 16 runs (119 to 121 atoms): 1,077 to 11,136 s each on 16 vCPUs (AMD EPYC, Intel Xeon).", "PBEsol relaxation in VASP, after a rough warm-up in PBEsol, 2 runs (119 to 121 atoms): 1,390 to 2,174 s each on 16 vCPUs (AMD EPYC, Intel Xeon).", "PBEsol force constants and dipole derivatives by finite differences in VASP, after a rough warm-up in PBEsol, 16 runs (119 to 121 atoms): 1,147 to 8,818 s each on 16 vCPUs (AMD EPYC, Intel Xeon).", "PBEsol Born charges by perturbation theory in VASP, after a rough warm-up in PBEsol, 2 runs (119 to 121 atoms): 6,139 to 6,764 s each on 16 vCPUs (AMD EPYC, Intel Xeon).", "PBEsol forces in two fields along the normal in VASP, after a rough warm-up in PBEsol, 2 runs (119 to 121 atoms): 626 to 682 s each on 16 vCPUs (AMD EPYC)."]}